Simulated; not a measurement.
{"formula": "K2AgNiCl6", "space_group": "I4/m", "property": "relaxed structure and formation energy", "method": {"name": "r²SCAN+U (U = 2.4 eV on Ni)", "program": "dft", "known_error": "On oxides and halides with a U in our tests, it missed measured formation enthalpies by 0.03 eV per atom and volumes by 1% on average. Its competing phases and elements may have used any of our builds. Put on one zero, their energies agreed within 0.13 meV per atom in nine of ten, but about one magnetic run in fifty ended in another state."}, "notes": ["A learned potential took the relaxation's first steps, and DFT finished it. No distortion of lower symmetry was looked for, except any that an order of spins or orbitals brings, so the crystal may be unstable against one.", "The hull is built from a list of measured and predicted phases of these elements, in the same method. Most of those were relaxed by a learned potential and then loosely by DFT, which in a few left the potential's cell as it was.", "The energies of the metals with a U, and of O₂, F₂ and Cl₂, each have a shift that is fitted to measured formation enthalpies.", "A label such as Cl1 counts that element's sites, in the structure's order.", "The formation energy is relative to bcc K, fcc Ag, Ni's fitted energy and Cl₂'s fitted energy.", "Our list of phases has no other structure of this formula, so none was compared.", "r²SCAN+U can choose the wrong magnetic order, or give one to a crystal that really has none.", "With a U, an order of the d orbitals can distort a crystal far more than it really does."], "caution": "Some of these results are doubtful; see the notes after them.", "values": {"formation_energy_eV_per_atom": -1.363, "energy_above_hull_meV_per_atom": 32, "band_gap_eV": 0.08, "gap_is_direct": false, "least_direct_gap_eV": 0.4, "density_g_per_cm3": 3.14, "volume_Å3_per_atom": 24.21, "magnetic_order": "ferrimagnetic", "kind_of_order_is_decided_in_this_method": false, "net_moment_μB_per_formula_unit": 1.0, "dimensions_of_bonding": 3, "is_polar": false, "nearest_neighbours_Å": {"Ni–Cl": 2.35, "Ag–Cl": 2.47, "K–Cl": 3.23}, "neighbours": {"K": "12 Cl (4 at 3.23, 4 at 3.39 and 4 at 3.95 Å) [distorted KCl₁₂ cuboctahedron]", "Ag": "6 Cl (4 at 2.47 and 2 at 2.94 Å) [AgCl₆ octahedron, uneven bonds]", "Ni": "6 Cl (2 at 2.35 and 4 at 2.43 Å) [NiCl₆ octahedron]", "Cl1": "1 Ni at 2.35 Å, 1 Ag at 2.94 Å (Ni–Cl–Ag 180°) and 4 K at 3.39 Å", "Cl2": "1 Ni at 2.43 Å, 1 Ag at 2.47 Å (Ni–Cl–Ag 155°) and 4 K (2 at 3.23 and 2 at 3.95 Å)"}, "lowest_mixture_of_other_formulas": [{"formula": "KAgCl3", "space_group": "Pnma", "share_of_atoms": 0.5, "formation_energy_eV_per_atom": -1.261, "structure_is_from": "Alexandria"}, {"formula": "KNiCl3", "space_group": "P6_3cm", "share_of_atoms": 0.5, "formation_energy_eV_per_atom": -1.529, "structure_is_from": "the Materials Project"}], "energy_above_that_mixture_meV_per_atom": 32}, "structure": {"cell": {"a": 6.762, "c": 10.588}, "sites": [["K", "4d", 0, 0.5, 0.25], ["Ag", "2a", 0, 0, 0], ["Ni", "2b", 0, 0, 0.5], ["Cl", "4e", 0, 0, 0.2778], ["Cl", "8h", 0.1964, 0.3084, 0]], "relaxed_in": "r²SCAN+U (U = 2.4 eV on Ni)", "before_relaxation": {"source": "a calculated one from the Open Quantum Materials Database", "space_group": "R-3", "cell": {"a": 7.012, "c": 16.775}, "sites": [["K", "6c", 0, 0, 0.2501], ["Ag", "3a", 0, 0, 0], ["Ni", "3b", 0, 0, 0.5], ["Cl", "18f", 0.0212, 0.4646, 0.2464]]}}, "notes_on_the_results": {"notes": ["The crystal's relaxation began in space group R-3 with 10 atoms in the primitive cell, and didn't keep that symmetry, though it ended within 0.03 Å of some that it had lacked.", "Through its 6 Cl, Ag shares corners with 6 Ni. Through its 6 Cl, Ni shares corners with 6 Ag. That count leaves out K.", "The magnetic order is undecided, since the lowest states are too close to rank with confidence.", "Occupations of the d shells' natural orbitals, out of 1 for each spin, with U = 2.4 eV on Ni: Ni, majority 1.00 × 3, 0.98 × 2 and minority 1.00 × 3, 0.21, 0.17.", "The electrons with a U may settle in several states, and this is the lowest that a search found in this cell. The orbitals with a U have less symmetry than the starting structure, and the atoms were free to follow.", "The band gap is indirect, from Γ to a point near k = (0.5, 0, 0.02). Both edges of the gap belong to the majority spin. The least direct gap within one spin lies at a point near k = (0.42, 0, 0.01). Here k is in the reciprocal axes of the conventional cell.", "The crystal has moments on Ag, which has no U, and in our tests on such compounds so narrow a gap in r²SCAN+U was typically a seventh of HSE06's."]}, "run_times": {"relaxation_and_ground_state": ["The learned potential PET-OMat, first guess at the structure, which DFT may not use (10 atoms): 15 s on 4 vCPUs (Intel Xeon).", "r²SCAN+U single point, 12 runs: from 7 s (10 atoms, 80 k-points, light settings) to 29 s (10 atoms, 96 k-points, spin-polarised, light settings) on 4 vCPUs (Intel Xeon), summing to 3.6 min.", "r²SCAN+U single point, 20 runs (spin-polarised): from 10 s (20 atoms, 40 k-points, light settings) to 81 s (10 atoms, 432 k-points) on 16 vCPUs, summing to 7.1 min.", "r²SCAN+U search for the lowest filling of the orbitals, 3 runs (spin-polarised, light settings): from 16 s (10 atoms, 16 k-points) to 41 s (20 atoms, 9 k-points) on 4 vCPUs (Intel Xeon), summing to 78 s.", "r²SCAN+U relaxation, 18 runs (spin-polarised): from 10 s (10 atoms, 162 k-points, 5 steps) to 9.0 min (40 atoms, 48 k-points, 11 steps) on 16 vCPUs, summing to 28 min.", "r²SCAN+U single point (20 atoms, 50 k-points, spin-polarised, light settings): 25 s on 16 vCPUs (Intel Xeon).", "r²SCAN+U single point with band energies, 2 runs (10 atoms, 432 k-points, spin-polarised): 46 s (bands at 485 k-points) and 61 s (bands at 67 k-points) on 16 vCPUs (Intel Xeon).", "Together these used 10 vCPU-hours."]}}